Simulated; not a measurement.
{"step": "SiF* + H* → HF* + Si*", "face": "IrSi(011)", "about": "Part of a network of reactions for the thermal atomic layer deposition of IrSi on itself. The slab was cut from the crystal at rev-vdW-DF2's lattice (a = 5.556, b = 3.295, c = 6.265 Å), and is 7.4 Å thick, with its lowest 50% of atoms held and Si outermost. In rev-vdW-DF2 it had the lowest surface energy, by only 1 to 3%, of 38 endings of 9 low-index faces that aren't polar, each in its smallest cell, at chemical potentials midway between those of the film's equilibria with its two neighbouring solids. In rev-vdW-DF2's tests of this slab with Cl, CO and an adatom, a finer k-mesh than the energies' moved an energy of adsorption by up to 0.03 eV (1.6%), and more held layers by 0.07 eV (4.1%), where the percentages are of those energies' mean size.", "method": "Plane-wave PAW DFT in our DFT code. rev-vdW-DF2 made the structures and vibrations, from starts that learned potentials proposed, and r²SCAN+rVV10, optB88-vdW and RPBE are single points on those structures. optB88-vdW is close kin to rev-vdW-DF2, so their agreement shows little, and RPBE has no dispersion, so it binds large fragments too weakly. A star marks what is adsorbed. Each fragment is alone in its cell on a clean face, where a film that grows is crowded and rough. Energies are electronic, with no zero-point energy unless they say so. The slab is Ir48Si48, with its lowest 48 atoms held, in a cell of 1.57 nm² by 22.5 Å, with a dipole correction. Its k-mesh is 2×2 shifted for structures and 2×2 shifted for energies, which are extrapolated from a Gaussian smearing of 0.2 eV. Each energy had a search for lower electronic states. rev-vdW-DF2's also tested for a magnet, and the other methods have spin only where it found one. Wavenumbers are with the slab held still, so by the reduced mass the stretch of a bond to one of its atoms is too low, by up to about half where that atom is much the lighter. Reactants and products are each at their lowest found, and apart, from runs that aren't among those timed here. Atoms count as bonded within 1.22 times the sum of their covalent radii plus 0.1 Å, and hollows of different stacking aren't told apart.", "search": "The learned potential PET-MAD began 18 scans and 40 guesses with the bonds half made, and refined the lowest, which it also tried at 24 other places. Another learned potential climbed from 32 copies of the lowest tops. DFT tried 3 of the lowest paths, and a lower one may exist. Moves between sites and conformers are taken to be faster than the step. One calculator jumped between all these structures, which is the likely cause of any warning on its trajectory's energy.", "known_errors": ["Against 15 barriers of small molecules on Ru, Rh, Ir and NiAl, derived from measurements (three are those of functionals that match molecular beams, one of them RPBE), the mean absolute error was 0.41 eV (46% of the mean size) in rev-vdW-DF2, 0.50 (55%) in r²SCAN+rVV10, 0.35 (39%) in optB88-vdW and 0.16 (18%) in RPBE. On average rev-vdW-DF2 put the 7 from the gas 0.56 eV (77%) too low, the 5 splittings on the surface 0.29 eV (31%) too low and the 3 recombinations 0.28 eV (22%) too high. In rev-vdW-DF2, 29 differences between them of over 0.2 eV (0.87 on average) were 58% off, and 86% had the right sign. So rev-vdW-DF2 missed our pass mark (0.2 eV and 25%, with differences under 50% off and 85% right in sign). RPBE met it. Trends between faces are barely tested. No measured case had a halogen, a precursor or a large ligand, or was on Mo or a silicide.", "A random 162 steps were searched again on PET-MAD alone, about three times as hard and from another seed. In rev-vdW-DF2 its top was over 0.1 eV lower (about 14% of a typical barrier) in 24, and that much higher in 11. Only 10 of the lower ones were converged saddles that lead to the products, and those were at most 0.5 eV lower.", "As a test of the program alone, VASP made r²SCAN+rVV10 single points on the same structures for 1099 steps of smaller fragments without spin. Its barriers differed from our DFT code's by a mean 0.004 eV (0.6% of their mean size), and by at most 0.03."], "outcome": "The top is a saddle that was converged on DFT's forces, with a negative curvature along its mode. DFT relaxations from its two sides gave the structures before and after it. Those could stop at 0.05 eV/Å, so either may be a shelf and no true minimum.", "top_above_the_reactants_eV": {"rev-vdW-DF2": 1.75, "r²SCAN+rVV10": 2.05, "optB88-vdW": 1.72, "RPBE": 1.98, "range": "0.33 eV, 18% of their mean size (0.33 eV without RPBE)"}, "reaction_energy_eV": {"rev-vdW-DF2": 1.47, "r²SCAN+rVV10": 1.74, "optB88-vdW": 1.46, "RPBE": 1.39, "range": "0.35 eV, 23% of their mean size (0.28 eV without RPBE)", "signs": "agree"}, "rates": {"about": "By transition-state theory, at kT/h over the highest in free energy of the top and the two sides, with no tunnelling, diffusion or count of equivalent paths. Where two fragments meet, a constant is per site, and is to be multiplied by both coverages. The adsorbate's atoms vibrate harmonically on a rigid slab, with imaginary modes and those under 50 cm⁻¹ raised to that, which understates the entropy of what is loosely bound.", "°C": [200, 300, 400], "forward": {"rev-vdW-DF2_zero_point_change_to_the_top_eV": -0.07, "rev-vdW-DF2_prefactor_over_the_top_at_300_°C_per_s": "5.2e+12", "log10_rate_constant_per_s": {"rev-vdW-DF2": [-5.2, -2.1, 0.1], "r²SCAN+rVV10": [-8.4, -4.7, -2.1], "optB88-vdW": [-4.9, -1.8, 0.4], "RPBE": [-7.7, -4.1, -1.6], "range": [3.5, 2.9, 2.5], "range_without_RPBE": [3.5, 2.9, 2.5]}}, "backward": {"rev-vdW-DF2_zero_point_change_to_the_top_eV": -0.09, "rev-vdW-DF2_prefactor_over_the_top_at_300_°C_per_s": "2.3e+11", "log10_rate_constant_per_s": {"rev-vdW-DF2": [9.4, 9.7, 9.9], "r²SCAN+rVV10": [9.0, 9.4, 9.7], "optB88-vdW": [9.6, 9.9, 10.1], "RPBE": [6.1, 7.0, 7.6], "range": [3.5, 2.9, 2.5], "range_without_RPBE": [0.6, 0.5, 0.4]}}}, "in_rev-vdW-DF2": {"apart": {"SiF*": "Si to 3 Ir and 2 Si", "H*": "H to 1 Ir", "HF*": "no bond to the slab", "Si*": "Si to 3 Ir and 2 Si"}, "along_the_path": {"before": {"eV_against_the_top_on_the_structures_mesh": -1.32, "parting_F1–Si2_Å": 1.61, "forming_F1–H3_Å": 3.23, "bonded": "Si to 2 Ir; H to 1 Ir"}, "top": {"eV_against_the_top_on_the_structures_mesh": 0.0, "parting_F1–Si2_Å": 2.07, "forming_F1–H3_Å": 1.1, "bonded": "Si to 2 Ir"}, "after": {"eV_against_the_top_on_the_structures_mesh": -0.07, "parting_F1–Si2_Å": 2.62, "forming_F1–H3_Å": 0.97, "bonded": "Si to 2 Ir"}}, "at_the_top": {"bonds_to_the_slab_Å": {"Si2–Ir(s)": [2.36, 2.39]}, "own_bonds_Å": {"F1–Si2": 2.07, "F1–H3": 1.1}, "bader_charge_e": 0.79, "bader_charges_e": {"F1": -0.76, "Si2": 1.05, "H3": 0.5}, "work_function_eV": {"clean": 4.95, "with_it": 4.96}, "d_band_centre_of_the_bonded_atoms_when_clean_eV": -2.11, "largest_move_of_a_slab_atom_Å": 0.38, "wavenumbers_cm-1": "291i 100 126 228 271 322 622 878 1098", "structure_Å": "F1 0.00 0.00 1.90; Si2 1.18 1.64 1.45; H3 -0.64 -0.22 1.03; Ir(s) 2.51 1.23 -0.45; Ir(s) -0.08 2.30 -0.47"}}, "run_times": ["a search for a fragment's poses with the learned potential PET-MAD (98 atoms): 134 s on 16 vCPUs (AMD EPYC).", "a search for a step's saddles with the learned potential PET-MAD (99 atoms): 2,064 s on 16 vCPUs (AMD EPYC).", "rev-vdW-DF2 search for a saddle and its ends in our DFT code, with the learned potential PET-MAD choosing the steps, 2 runs (99 atoms): 701 to 1,533 s each on 16 vCPUs (AMD EPYC, Intel Xeon).", "rev-vdW-DF2 relaxation of a slab in our DFT code (96 atoms): 55 s on 16 vCPUs (AMD EPYC).", "rev-vdW-DF2 single point on a slab in our DFT code, with a search for lower electronic states, 3 runs (96 to 99 atoms): 24 to 252 s each on 16 vCPUs (AMD EPYC).", "r²SCAN+rVV10 single point on a slab in our DFT code, with a search for lower electronic states, 2 runs (96 to 99 atoms): 124 to 126 s each on 16 vCPUs (AMD EPYC).", "optB88-vdW single point on a slab in our DFT code, with a search for lower electronic states, 2 runs (96 to 99 atoms): 24 to 40 s each on 16 vCPUs (AMD EPYC).", "RPBE single point on a slab in our DFT code, with a search for lower electronic states, 2 runs (96 to 99 atoms): 22 to 23 s each on 16 vCPUs (AMD EPYC).", "searches for saddles and their ends with a learned potential, and not DFT (99 atoms): 16 s on one shared H100.", "rev-vdW-DF2 force constants of an adsorbate by finite differences in our DFT code (99 atoms): 338 s on 16 vCPUs (AMD EPYC)."]}